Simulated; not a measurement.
{"formula": "Th2Co", "space_group": "C2/m", "property": "plasma frequency and Fermi velocity", "method": {"name": "r²SCAN", "program": "The DFT code and BoltzTraP2 26.3.1", "known_error": "In our tests on 28 metals, its plasma frequencies missed the measured ones by 13% in the median and were mostly too high, most of all in the magnets Fe and FeSn, at 1.7 and 2.6 times the measured."}, "notes": ["BoltzTraP2 interpolated the bands from 1130 irreducible k-points. The sums over the Fermi surface are at 300 K, without spin–orbit coupling. The plasma frequency is Drude's, unscreened. All electrons are taken to have one mean free path λ, which isn't calculated. Correlations that make electrons heavier are left out.", "The remaining notes are on the crystal's structure and ground state.", "r²SCAN puts the magnetic metals Cr, Fe and Co too low in energy beside many of their compounds, so one that has been made can seem unstable, most of all where that element is among its competing phases."], "caution": "The crystal's structure or ground state is in some doubt; see the notes after the results.", "structure": {"cell": {"a": 11.745, "b": 3.663, "c": 8.647, "beta": 127.74}, "sites": [["Th", "4i", 0.0664, 0, 0.3553], ["Th", "4i", 0.3206, 0, 0.9061], ["Co", "4i", 0.355, 0, 0.3585]], "relaxed_in": "r²SCAN", "starting_structure": "a calculated one from the Alexandria database"}, "values": {"plasma_frequency_eV": 4.42, "rms_fermi_velocity_1e5_m_per_s": 4.45, "resistivity_times_mean_free_path_1e-16_ohm_m2": 12.2, "lowest_plasma_frequency_eV": 3.2, "highest_plasma_frequency_eV": 5.15, "resistivity_times_mean_free_path_along_best_axis_1e-16_ohm_m2": 8.81, "resistivity_times_mean_free_path_along_worst_axis_1e-16_ohm_m2": 22.5}, "ground_state": {"method": "r²SCAN", "program": "dft", "energy_above_hull_meV_per_atom": 7, "magnetic_order": "none"}, "notes_on_the_results": {"notes": ["The plasma frequency is 5.15 eV along b, 4.66 at 3° from the normal to the ab plane and 3.20 at 3° from a, with a root mean square of 4.42. On their own k-mesh, these sums have 0.92 states per eV and atom at the Fermi level.", "The resistivity times λ is 8.81 × 10⁻¹⁶ Ω m² along b, 11.3 at 3° from the normal to the ab plane and 22.5 at 3° from a, with a harmonic mean of 12.2.", "The remaining notes are on the crystal's structure and ground state.", "Learned potentials relaxed some other structures of this formula and put them higher, and DFT didn't calculate them, so one may still be lower."]}, "run_times": {"this_property": ["r²SCAN single point with band energies, 5 runs (6 atoms, 375 k-points): from 12 s (bands at 148 k-points) to 24 s (bands at 1,130 k-points) on 16 vCPUs (Intel Xeon), summing to 87 s.", "BoltzTraP2, band interpolation and Boltzmann transport, 3 runs (6 atoms, 6 bands): from 4 s (148 irreducible k-points) to 8 s (1,130 irreducible k-points) on 4 vCPUs (Intel Xeon), summing to 17 s.", "Together these used 24 vCPU-minutes."]}}